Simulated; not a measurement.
{"formula": "Ti4NbZn3", "space_group": "Pmmm", "property": "magnetic moments under pressure", "method": {"name": "r²SCAN, from cells of slightly less and more volume with the shape and atoms relaxed, at 0 K", "program": "dft", "known_error": "In our tests of r²SCAN on three strongly magnetic metals, the net moment's fall with pressure was within 12% of the measured one in two of them, but three times too small in YFe₂, and in 29 crystals whose d ln m/d ln V was 1 or more, another meta-GGA found no magnetic order in half, and typically differed by a factor of two in the rest."}, "notes": ["The remaining notes are on the crystal's structure and ground state.", "r²SCAN can give a metal moments that are too large, or that the real one lacks, and can choose the wrong order."], "caution": "The crystal's structure or ground state is in some doubt; see the notes after the results.", "structure": {"cell": {"a": 2.918, "b": 3.607, "c": 12.1}, "sites": [["Ti", "2q", 0, 0, 0.133], ["Ti", "2q", 0, 0, 0.3797], ["Nb", "1f", 0.5, 0.5, 0], ["Zn", "1h", 0.5, 0.5, 0.5], ["Zn", "2t", 0.5, 0.5, 0.2546]], "relaxed_in": "r²SCAN", "starting_structure": "a calculated one from the Alexandria database"}, "values": {"log_moment_slope_with_log_volume": 2.05, "hydrostatic_bulk_modulus_GPa": 120}, "ground_state": {"method": "r²SCAN", "program": "dft", "energy_above_hull_meV_per_atom": 27, "magnetic_order": "antiferromagnetic", "kind_of_order_is_decided_in_this_method": false}, "notes_on_the_results": {"notes": ["With 2% less and more volume (steps of 0.02 in ln V), and the shape and atoms relaxed, in the same magnetic order, the pressure changes by +2.50 and −2.29 GPa, which is a bulk modulus of 120 GPa. Each 1% of volume changes a by 0.34%, b by 0.30% and c by 0.37%.", "The integral of the spin density's size, which is 0.28 μB per atom, changes by −3.94% when squeezed and by +4.25% when stretched, so d ln m/d ln V is 2.05.", "The remaining notes are on the crystal's structure and ground state.", "The crystal's relaxation began in space group P4/mmm with 8 atoms in the primitive cell, and didn't keep that symmetry.", "The magnetic order is undecided, since a start with parallel spins from this structure ends lower.", "Against the structure on which the magnetic orders were first compared, the lowest one's relaxation strains the crystal by up to 11.0%.", "Relaxed from the crystal's structure, a start with parallel spins ends as low or lower, so the magnetic order is in doubt."]}, "run_times": {"this_property": ["r²SCAN relaxation in a fixed cell, 8 runs (16 atoms, 330 k-points, spin-polarised): from 37 s (1 step) to 79 s (4 steps) on 16 vCPUs (AMD EPYC), summing to 7.6 min."]}}